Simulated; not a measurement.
{"material": "amorphous SiO₂/largely crystalline HfO₂ with an oxide layer of 50% B and 50% Bi", "family": "dipole layers between amorphous silica and largely crystalline hafnia", "design": {"dopant": "Bi", "codopant": "B", "share": 50}, "added_cations_1e14_per_cm2": {"B": 3.63, "Bi": 3.63}, "method": "Learned potentials made this structure. NEP89 quenched the two films, and PET-MAD relaxed them, and then, with every mass set to 25 u, melted the middle of the stack at 5000 K, held it at 3200 K for 4.5 ps, cooled it to 1400 K in 9 ps and then to 100 K, and relaxed it. r²SCAN at 500 eV (PAW, Γ point, dipole correction) then relaxed it for up to 12 steps, towards 0.12 eV/Å. Atoms tagged 0 stayed where the potentials put them, and those tagged 2 moved as one body. The undoped stacks' and crystalline oxides' values were calculated beforehand in the DFT code, with the same PAW files. A threshold shift is the vacuum step of a blank, which is the same stack with a layer of HfO₂, less this stack's.", "check_against_measurements": "This method missed its check: for six elements, differences between mean shifts were 0.32 V off, where 0.25 was allowed and predicting no change gives 0.44. That supports a large change's direction, and not its size. The other quantities are unchecked. No measured shift was compared for B. No measured shift was compared for Bi.", "limits": "There is no silicon channel, gate metal or fixed charge, and the layer was put at the interface by hand. The potentials have no explicit long-range electrostatics. PET-MAD's energies favour large dipoles more than r²SCAN's do, so it probably exaggerates differences between layers. The slab's free faces can set its gap. The melt's height is fixed by an assumed volume for each oxide, which the added thickness mostly repeats.", "note": "This is one small glass. Its step scatters from glass to glass by 0.6 to 1.2 V, depending on the layer, so only the mean of many is a prediction. A state's shares are as the DFT code divides it among the atoms, and another division would give other shares.", "zero_of_the_shifts": "The blank only adds HfO₂ to HfO₂, which should shift nothing, yet its vacuum step lies 0.26 ± 0.05 V from that of the stack with no layer, for an unknown cause. So the zero of these shifts is unsure by about that much, and those from the blank were mostly more negative than the measured ones.", "threshold_shift_of_all_cells_V": {"mean": -0.601, "standard_error": 0.066, "cells": 128, "mean_from_the_stack_with_no_layer": -0.336}, "r2SCAN": {"vacuum_step_hafnia_less_silica_eV": -1.5, "slab_gap_eV": 4.135, "highest_filled_state_shares": {"O": 0.79, "Si": 0.02, "Hf": 0.01, "B": 0.0, "Bi": 0.17}, "lowest_empty_state_shares": {"O": 0.4, "Si": 0.0, "Hf": 0.59, "B": 0.0, "Bi": 0.01}, "threshold_shift_V": 0.0, "largest_force_left_eV_per_angstrom": 0.1, "dopants": {"B": {"effective_coordination_number": 2.98, "oxygen_bond_angstrom": 1.37, "share_of_its_oxygens_on_Si": 0.33, "share_of_its_oxygens_on_Hf": 0.5}, "Bi": {"effective_coordination_number": 3.91, "oxygen_bond_angstrom": 2.226, "share_of_its_oxygens_on_Si": 0.62, "share_of_its_oxygens_on_Hf": 0.31}}, "Si_O_Si_bridges": 41, "oxygens_on_one_Si": 15, "O_O_bonds": 0}, "structure_from_the_learned_potentials": {"cell_angstrom": [10.5, 10.5, 29.0], "elements": "O Si O O O O Si O O O Si O O O Si O O Si O Si O Si O O O Si O Si Si O Si Si O O O O Si O O O O O Si O O O O O Si Si Si Si O O O O O O O O Si O O Si Si Si O O Si O Si O O Hf O Hf Hf Hf Hf O Hf O Hf Hf O O Hf O Hf O Hf O Hf O O Hf O O O Hf O Hf O O O O O O O O O O Hf O O O O O O O O O O O Hf Hf Hf O Hf O O Hf O O O O Hf O Hf O Hf O O O O O O O B O Bi O B O O B O O Bi Bi O Bi B O", "tags": "01010000100110100100010101110100001000111101111011010101101111101001001111221122122112121211222211111221222112212122211112221221111212111222212111111111111111111111", "positions_angstrom": [[2.121, 7.28, 5.142], [6.227, 8.565, 9.857], [10.264, 1.556, 7.877], [1.377, 9.876, 14.151], [2.691, 8.242, 7.631], [8.355, 8.876, 6.696], [4.831, 10.38, 6.025], [0.05, 10.174, 5.916], [5.35, 0.752, 11.446], [6.27, 8.581, 8.264], [0.687, 0.964, 6.653], [0.619, 5.446, 11.12], [1.097, 2.978, 10.111], [10.127, 7.461, 5.513], [1.354, 6.875, 11.316], [0.096, 8.623, 7.929], [5.405, 4.219, 6.292], [6.052, 5.552, 9.967], [1.073, 3.748, 7.481], [0.381, 2.865, 8.636], [3.674, 9.359, 5.447], [8.376, 3.319, 10.314], [3.021, 3.514, 5.618], [6.709, 7.37, 18.209], [0.8, 4.905, 5.158], [1.666, 0.861, 14.944], [5.861, 6.867, 15.487], [4.074, 10.334, 10.963], [0.868, 6.426, 5.725], [7.65, 1.864, 10.582], [1.425, 3.586, 5.906], [3.498, 0.993, 8.248], [4.831, 1.484, 5.551], [4.603, 10.494, 7.618], [7.241, 9.703, 10.443], [6.742, 6.724, 6.534], [9.913, 8.779, 6.466], [4.023, 2.496, 7.85], [3.313, 0.707, 9.803], [0.141, 1.39, 14.266], [0.559, 7.956, 12.188], [6.617, 7.049, 10.307], [6.857, 8.356, 6.778], [1.263, 3.551, 12.787], [3.728, 4.174, 13.026], [9.358, 3.468, 9.029], [7.226, 4.454, 10.154], [1.055, 6.288, 7.344], [2.528, 3.414, 13.818], [6.641, 2.982, 16.176], [1.317, 7.613, 8.234], [8.244, 5.439, 15.119], [0.813, 2.128, 5.503], [2.811, 6.571, 12.034], [2.126, 0.716, 7.396], [3.0, 9.959, 12.079], [1.215, 1.224, 16.512], [6.137, 9.443, 5.782], [7.626, 0.296, 12.753], [1.552, 7.42, 9.799], [4.082, 5.582, 12.33], [9.405, 3.506, 11.577], [2.689, 1.826, 14.085], [5.452, 5.758, 6.905], [6.958, 0.578, 11.302], [3.242, 7.932, 6.113], [4.287, 6.706, 6.298], [4.738, 8.954, 10.373], [4.372, 2.923, 6.307], [5.309, 5.519, 8.511], [0.488, 3.865, 11.417], [5.159, 3.377, 15.74], [5.986, 9.888, 18.191], [9.821, 8.446, 19.741], [2.561, 3.368, 21.837], [4.312, 4.782, 22.323], [3.799, 4.529, 16.729], [9.476, 2.98, 19.699], [4.311, 10.03, 22.337], [6.066, 5.894, 22.043], [5.863, 3.24, 19.595], [9.56, 3.364, 21.841], [0.811, 4.78, 22.323], [2.742, 8.566, 19.748], [2.629, 9.769, 17.954], [2.561, 0.642, 22.041], [2.676, 3.302, 19.778], [4.31, 8.656, 23.808], [7.653, 0.507, 18.38], [7.807, 3.407, 23.796], [7.604, 5.564, 18.189], [2.432, 4.066, 15.297], [9.562, 2.114, 23.425], [2.56, 8.616, 21.853], [4.308, 3.41, 23.794], [0.812, 10.028, 22.337], [7.957, 9.547, 19.988], [9.243, 6.732, 18.908], [0.716, 4.512, 20.238], [6.361, 8.575, 16.445], [9.521, 4.65, 14.606], [7.813, 4.78, 22.326], [0.811, 6.214, 23.854], [7.659, 1.954, 19.926], [4.312, 0.971, 23.853], [6.058, 3.37, 21.839], [6.059, 8.618, 21.853], [9.527, 4.284, 18.144], [0.982, 6.582, 16.83], [0.812, 0.97, 23.855], [0.814, 3.409, 23.794], [1.891, 7.541, 14.929], [2.562, 7.361, 23.432], [4.244, 7.387, 19.484], [7.817, 6.214, 23.857], [9.561, 0.637, 22.046], [6.063, 0.642, 22.043], [4.175, 2.214, 19.134], [7.704, 4.574, 20.01], [6.686, 2.228, 17.639], [0.89, 9.853, 20.2], [9.563, 5.892, 22.039], [9.559, 8.614, 21.852], [4.311, 6.215, 23.852], [5.83, 8.565, 19.692], [7.81, 10.028, 22.338], [6.062, 2.118, 23.424], [3.337, 6.368, 16.42], [0.544, 5.652, 18.561], [10.325, 9.297, 18.005], [7.651, 2.178, 15.207], [2.562, 2.119, 23.422], [8.118, 9.637, 16.802], [2.56, 5.894, 22.038], [4.295, 4.458, 20.32], [8.496, 6.738, 16.107], [0.865, 0.525, 18.338], [7.812, 0.969, 23.858], [9.563, 7.36, 23.432], [0.812, 8.656, 23.808], [6.063, 7.363, 23.434], [2.314, 4.404, 18.126], [7.807, 8.654, 23.81], [4.292, 9.82, 20.291], [4.857, 5.212, 10.986], [4.37, 8.85, 16.547], [1.116, 7.284, 19.671], [6.679, 9.391, 14.531], [3.377, 9.727, 16.771], [3.068, 10.448, 15.636], [9.867, 8.468, 15.945], [4.991, 6.493, 13.33], [7.694, 9.838, 13.767], [8.994, 9.311, 13.906], [7.178, 5.716, 13.916], [6.009, 6.364, 14.258], [7.498, 4.486, 16.314], [5.704, 4.664, 18.136], [0.052, 10.012, 12.521], [9.712, 2.731, 15.616], [9.506, 1.408, 18.238], [3.375, 8.805, 13.988], [2.099, 6.802, 16.036], [0.984, 2.068, 19.63]]}, "structure_after_r2SCAN": {"cell_angstrom": [10.5, 10.5, 29.0], "elements": "O Si O O O O Si O O O Si O O O Si O O Si O Si O Si O O O Si O Si Si O Si Si O O O O Si O O O O O Si O O O O O Si Si Si Si O O O O O O O O Si O O Si Si Si O O Si O Si O O Hf O Hf Hf Hf Hf O Hf O Hf Hf O O Hf O Hf O Hf O Hf O O Hf O O O Hf O Hf O O O O O O O O O O Hf O O O O O O O O O O O Hf Hf Hf O Hf O O Hf O O O O Hf O Hf O Hf O O O O O O O B O Bi O B O O B O O Bi Bi O Bi B O", "tags": "01010000100110100100010101110100001000111101111011010101101111101001001111221122122112121211222211111221222112212122211112221221111212111222212111111111111111111111", "positions_angstrom": [[2.121, 7.28, 5.142], [6.228, 8.539, 9.852], [10.264, 1.556, 7.877], [1.351, 9.795, 14.038], [2.691, 8.242, 7.631], [8.355, 8.876, 6.696], [4.831, 10.38, 6.025], [0.05, 10.174, 5.916], [5.34, 0.714, 11.418], [6.27, 8.581, 8.264], [0.687, 0.964, 6.653], [0.542, 5.4, 11.056], [1.094, 2.943, 10.107], [10.127, 7.461, 5.513], [1.31, 6.804, 11.278], [0.096, 8.623, 7.929], [5.405, 4.219, 6.292], [6.059, 5.536, 9.954], [1.073, 3.748, 7.481], [0.381, 2.865, 8.636], [3.674, 9.359, 5.447], [8.363, 3.292, 10.28], [3.021, 3.514, 5.618], [6.767, 7.346, 18.074], [0.8, 4.905, 5.158], [1.669, 0.786, 14.79], [5.895, 6.808, 15.411], [4.068, 10.299, 10.932], [0.868, 6.426, 5.725], [7.614, 1.843, 10.495], [1.425, 3.586, 5.906], [3.498, 0.993, 8.248], [4.831, 1.484, 5.551], [4.603, 10.494, 7.618], [7.241, 9.675, 10.431], [6.742, 6.724, 6.534], [9.913, 8.779, 6.466], [4.023, 2.496, 7.85], [3.306, 0.69, 9.795], [0.155, 1.33, 14.095], [0.51, 7.885, 12.142], [6.622, 7.029, 10.304], [6.857, 8.356, 6.778], [1.243, 3.554, 12.762], [3.733, 4.093, 12.942], [9.36, 3.472, 9.013], [7.237, 4.448, 10.126], [1.055, 6.288, 7.344], [2.539, 3.341, 13.735], [6.711, 2.969, 15.989], [1.317, 7.613, 8.234], [8.279, 5.435, 14.934], [0.813, 2.128, 5.503], [2.763, 6.473, 11.983], [2.126, 0.716, 7.396], [2.973, 9.89, 12.018], [1.208, 1.163, 16.346], [6.137, 9.443, 5.782], [7.642, 0.318, 12.693], [1.548, 7.388, 9.787], [4.052, 5.518, 12.277], [9.384, 3.425, 11.554], [2.695, 1.744, 13.928], [5.452, 5.758, 6.905], [6.948, 0.568, 11.252], [3.242, 7.932, 6.113], [4.287, 6.706, 6.298], [4.736, 8.92, 10.354], [4.372, 2.923, 6.307], [5.309, 5.519, 8.511], [0.455, 3.826, 11.395], [5.231, 3.375, 15.553], [6.03, 9.869, 18.047], [9.862, 8.402, 19.586], [2.618, 3.308, 21.677], [4.368, 4.722, 22.163], [3.869, 4.499, 16.594], [9.53, 2.939, 19.53], [4.368, 9.969, 22.176], [6.122, 5.834, 21.882], [5.918, 3.222, 19.417], [9.617, 3.304, 21.681], [0.868, 4.719, 22.163], [2.788, 8.52, 19.59], [2.642, 9.708, 17.798], [2.618, 0.582, 21.88], [2.734, 3.261, 19.608], [4.367, 8.595, 23.648], [7.695, 0.489, 18.214], [7.864, 3.347, 23.635], [7.664, 5.547, 18.011], [2.458, 3.944, 15.234], [9.619, 2.053, 23.264], [2.617, 8.556, 21.693], [4.364, 3.35, 23.633], [0.869, 9.968, 22.176], [8.001, 9.516, 19.842], [9.291, 6.695, 18.756], [0.776, 4.456, 20.081], [6.392, 8.55, 16.305], [9.542, 4.657, 14.383], [7.87, 4.72, 22.166], [0.868, 6.154, 23.693], [7.691, 1.921, 19.761], [4.368, 0.911, 23.693], [6.115, 3.31, 21.679], [6.116, 8.557, 21.693], [9.593, 4.239, 17.984], [1.017, 6.55, 16.695], [0.869, 0.91, 23.694], [0.871, 3.348, 23.633], [1.852, 7.435, 14.732], [2.618, 7.301, 23.272], [4.293, 7.358, 19.318], [7.874, 6.154, 23.696], [9.618, 0.577, 21.885], [6.12, 0.582, 21.882], [4.23, 2.216, 18.888], [7.754, 4.54, 19.836], [6.751, 2.206, 17.446], [0.932, 9.806, 20.042], [9.619, 5.832, 21.878], [9.616, 8.553, 21.691], [4.368, 6.155, 23.692], [5.88, 8.54, 19.54], [7.867, 9.967, 22.178], [6.118, 2.058, 23.263], [3.353, 6.304, 16.195], [0.598, 5.615, 18.421], [10.332, 9.26, 17.855], [7.735, 2.179, 15.027], [2.619, 2.058, 23.262], [8.153, 9.619, 16.622], [2.617, 5.834, 21.877], [4.358, 4.407, 20.158], [8.551, 6.718, 15.94], [0.899, 0.475, 18.181], [7.868, 0.908, 23.698], [9.62, 7.3, 23.272], [0.868, 8.595, 23.648], [6.12, 7.303, 23.274], [2.386, 4.413, 17.997], [7.863, 8.594, 23.649], [4.333, 9.78, 20.127], [4.857, 5.18, 10.95], [4.409, 8.82, 16.42], [1.16, 7.24, 19.526], [6.682, 9.324, 14.381], [3.4, 9.682, 16.626], [3.072, 10.386, 15.489], [9.91, 8.45, 15.783], [4.935, 6.433, 13.294], [7.703, 9.803, 13.644], [8.993, 9.253, 13.754], [7.181, 5.731, 13.764], [6.002, 6.329, 14.165], [7.564, 4.468, 16.134], [5.77, 4.65, 17.965], [0.044, 9.944, 12.386], [9.786, 2.747, 15.406], [9.551, 1.368, 18.102], [3.364, 8.713, 13.873], [2.098, 6.723, 15.85], [1.055, 2.02, 19.454]]}, "run_times": ["melt and quench of 2 cells with the learned potential PET-MAD, 64 runs (164 atoms): 2,165 to 8,249 s each on 4 vCPUs (AMD EPYC, Intel Xeon).", "r²SCAN relaxation, 128 runs (164 atoms): 113 to 926 s each on 16 vCPUs (AMD EPYC, Intel Xeon).", "HSE06 single point, 4 runs (164 atoms): 850 to 1,168 s each on 16 vCPUs (Intel Xeon)."]}